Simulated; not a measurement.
{"formula": "Sr2In3Sn", "space_group": "Cm", "property": "optical response and colour of a metal", "method": {"name": "r²SCAN", "program": "dft", "known_error": "In our tests on 21 metals, its reflectance near 633 nm missed the measured one by 4 percentage points in the median, but by 19 to 28 in copper, TiN and AuAl₂, and in an earlier test by 38 in VN."}, "notes": ["The spectrum is that of independent particles, without local fields or spin–orbit coupling. The free electrons' damping isn't calculated, but taken as 0.1 eV. The transitions between bands are smeared by 0.1 eV, and their lifetimes, which would smooth peaks and dips, are left out.", "A reflectance is a flat surface's at normal incidence, and the colour is that of its mirror reflection in daylight. They and ε are means over polarisations. The film is free-standing and has that mean ε, and the sunlight is AM1.5G. The sphere is far smaller than the wavelength, and a value for a range is a mean over photon energy. The dip is the lowest clear local minimum from 390 to 750 nm, and its place is only rough.", "The lowest plasmon is taken as the first energy at which ε₁ rises through zero with an ε₂ under 2, or under 5 if that zero is sharp. The strongest peak of energy loss can lie far higher. Over 8 eV ε₁ often grazes zero, so the plasmon can be many eV wide, and another zero could have counted. Its energy hasn't been tested against measurement."], "structure": {"cell": {"a": 12.045, "b": 4.913, "c": 7.945, "beta": 129.41}, "sites": [["Sr", "2a", 0, 0, 0], ["Sr", "2a", 0.116, 0, 0.6205], ["In", "2a", 0.3919, 0, 0.5962], ["In", "2a", 0.4043, 0, 0.2301], ["In", "2a", 0.7187, 0, 0.3981], ["Sn", "2a", 0.7163, 0, 0.0118]], "relaxed_in": "r²SCAN", "starting_structure": "a calculated one from the Alexandria database"}, "values": {"unscreened_plasma_energy_of_free_electrons_eV": 3.12, "least_unscreened_plasma_energy_over_polarisations_eV": 2.43, "polarisation_of_plasmon_and_onset": "in the direction in which the crystal conducts best", "lowest_plasmon_eV": 11.26, "interband_onset_eV": null, "reflectance_percent": {"450 nm": 60, "550 nm": 62, "633 nm": 55, "650 nm": 53}, "permittivity_at_633_nm": {"ε1": 8.7, "ε2": 26}, "dip_in_reflectance": {"wavelength_nm": 690, "reflectance_percent": 51}, "interband_ε2": {"0.5 eV": 34, "0.75 eV": 34, "1 eV": 30, "1.25 eV": 29, "1.5 eV": 26, "2 eV": 28, "3 eV": 15, "5 eV": 4.3}, "colour_CIELAB": {"L*": 82, "a*": -4, "b*": 0, "C*": 4}, "sunlight_absorbed_by_an_opaque_piece_percent": 42, "daylight_through_a_10_nm_film_percent": 16, "width_of_hyperbolic_range_eV": 0.0, "absorption_of_a_small_sphere_in_water_um2_per_um3": {"400 to 700 nm": 13, "700 to 1350 nm": 4.9}, "mean_interband_ε2_from_800_to_2500_nm": 30}, "ground_state": {"method": "r²SCAN", "program": "dft", "energy_above_hull_meV_per_atom": 51, "magnetic_order": "none"}, "notes_on_the_results": {"notes": ["The free electrons' plasma energy is 3.12 eV (3.7 perpendicular to the bc plane, 3.1 along b and 2.4 along c). The plasmon is given for light polarised in the direction in which the crystal conducts best. That polarisation's ε₁ first rises through zero at 0.56 eV, but with an ε₂ of 43 that is too damped to count as a plasmon. The lowest zero that is sharp, or has little loss, is the plasmon at 11.26 eV.", "Up to 8 eV, the mean ε₂ of the transitions between bands has a local peak of 30 at 2.1 eV. For light polarised in the direction in which the crystal conducts best, the ε₂ of the transitions between bands is already over 1 at 0.3 eV, the lowest energy that is looked at, so no onset is given. A clear window, in which it stays under 1 just above the plasmon, is looked for only where the plasmon lies under 5 eV.", "At 633 nm, by axis, ε is −0.20 + 26i nearly perpendicular to the bc plane, 7.6 + 23i along b and 19 + 28i at 6° from c. Depending on the polarisation, the reflectance runs from 52 to 58%, a contrast of 6 points.", "The absorption of a small sphere of it in water has no strong, clear peak between 0.5 and 5 eV, but rises to 127 μm² per μm³ by 5 eV. The sphere's plasmon needs ε₁ near −3.5 and a small ε₂.", "From 1.31 eV to 2.22 eV, ε₁ is negative for one polarisation and positive for another, and that is the widest of several such stretches. But to count as hyperbolic it has to be larger in size than ε₂ in both, and no such range is 0.05 eV wide. Within that stretch it comes nearest at 1.56 eV, where ε is −7.5 + 31i nearly perpendicular to the bc plane and 7.0 + 18i at 3° from c."]}, "run_times": {"this_property": ["r²SCAN single point with independent-particle optics (6 atoms, 360 k-points, 98 bands, k·p interpolation between the k-points): 1.7 min on 4 vCPUs (AMD EPYC)."]}}